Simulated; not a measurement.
{"formula": "RhTiRuO6", "space_group": "P-31c", "property": "magnetic ground state among collinear orders", "method": {"name": "r²SCAN", "program": "dft", "known_error": "On oxides and halides that come out as metals without a U in our tests, it told rightly whether a magnet has a net moment or is an antiferromagnet in 25 of 44, and gave moments to 32 of 38 that have no magnetic order. Its competing phases and elements may have used any of our builds. Put on one zero, their energies agreed within 0.13 meV per atom in nine of ten, but about one magnetic run in fifty ended in another state."}, "notes": ["The moments are spins alone, and a site's is that within a sphere whose radius is about 0.4 of its atom's shortest bond. That holds only a third to three quarters of a 4d or 5d ion's spin.", "Without a U, r²SCAN can turn an insulating oxide or halide with moments into a metal.", "r²SCAN can give a metal moments that are too large, or that the real one lacks, and can choose the wrong order."], "caution": "Some of these results are doubtful; see the notes after them.", "structure": {"cell": {"a": 4.918, "c": 8.772}, "sites": [["Rh", "2c", "1/3", "2/3", 0.25], ["Ti", "2d", "2/3", "1/3", 0.25], ["Ru", "2b", 0, 0, 0], ["O", "12i", 0.0108, 0.3339, 0.6247]], "relaxed_in": "r²SCAN", "starting_structure": "a calculated one from the Alexandria database"}, "values": {"magnetic_order": "antiferromagnetic", "kind_of_order_is_decided_in_this_method": true, "net_moment_μB_per_formula_unit": 0.0, "site_moments_μB": {"Ru": [1.29, -1.29], "O": [0.1, -0.1]}, "list_of_orders": [{"order": "spins opposed in all of the Ru–Ru pairs at 4.40 Å and none at 4.92 Å", "energy_meV_per_magnetic_atom": -46}, {"order": "the ground state's order (spins opposed in all of the Ru–Ru pairs at 4.40 Å and 2/3 at 4.92 Å)", "energy_meV_per_magnetic_atom": -46}, {"order": "spins opposed in none of the Ru–Ru pairs at 4.40 Å and 2/3 at 4.92 Å", "energy_meV_per_magnetic_atom": -25}, {"order": "parallel spins", "energy_meV_per_magnetic_atom": 0}]}, "ground_state": {"method": "r²SCAN", "program": "dft", "energy_above_hull_meV_per_atom": 76}, "notes_on_the_results": {"notes": ["By their coarse meshes of k-points, the list's energies can be several meV off.", "Spins are opposed in all of the Ru–Ru pairs at 4.39 Å and in 2/3 at 4.92 Å. The spins form alternating (102) layers, 3.1 Å apart.", "This is the lowest state found from nine collinear starts. The list's distances and energies, per Ru, are from rougher runs with fewer k-points, on the structure relaxed from parallel spins. With the two compared states relaxed and with the full k-points, this state lies 47 meV per Ru below parallel spins. The order that is lowest in the list has no final run to set against this one, so the pattern of the opposed spins is in doubt. The list leaves out the state without moments, which lies at +319.", "By our own fit to the orders' energies, the couplings compete. So a non-collinear order, which this search leaves out, is likely to be lower.", "The ground state leaves out spin–orbit coupling, which is strong on Ru, and can change or remove the moments, and with them the order and any gap."]}}